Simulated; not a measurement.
{"formula": "Cd4BeS5", "space_group": "I-4", "property": "point defect", "of": {"defect": "interstitial Be"}, "method": {"name": "r²SCAN supercell at one k-point, searched from several starting structures in PBEsol, corrected for its size, and set against HSE06's band edges", "program": "VASP 6.6.1, with our DFT code for the band edges and the permittivity, and pydefect 0.10.1 for the correction"}, "notes": ["Charges from +2 to 0 were calculated, in a supercell of 50 atoms whose images lie 10.6 Å apart. There, at one mean-value k-point, away from Γ, VASP relaxed seven defect structures with PBEsol, and then, with r²SCAN, the best at each charge that the defect held. A relaxation stops, often at its first step in the second functional, once it is predicted to gain under 4 meV more in the first or 8 meV in the second, and that gain is counted. One that runs out of steps may have up to 50 meV left. The size correction (after Kumagai and Oba) uses a static permittivity of 9.1.", "Only its likeliest places were calculated, so a lower one may have been missed. Only the nearest neighbours are listed, so longer bonds may be left out. HSE06 often makes so wide a gap too narrow, by a few tenths of an eV or, in the widest, by over 2 eV, so levels may lie further from one edge or both than is given, and one just inside the true gap may be missed. The edges' error also passes into the formation energies of charged states, and of those with a shallow or localised carrier.", "The remaining notes are on the crystal's structure and ground state.", "The gap in r²SCAN is typically 20 to 30% too narrow, by our tests."], "caution": "Some of these results are doubtful; see the notes after them.", "structure": {"cell": {"a": 8.922, "c": 5.691}, "sites": [["Cd", "8g", 0.1045, 0.2902, 0.4999], ["Be", "2a", 0, 0, 0], ["S", "2c", 0, 0.5, 0.25], ["S", "8g", 0.0837, 0.8217, 0.786]], "relaxed_in": "r²SCAN", "starting_structure": "a calculated one, made by putting other elements into a structure from the Materials Project or the Crystallography Open Database and relaxing it with the learned potential PET-OMat"}, "values": {"host_band_gap_eV": 2.6, "stable_charges": [2, 1, 0], "further_charges_may_be_stable": true, "transition_levels": [{"charges": "+2/+1", "above_valence_band_eV": 2.47, "below_conduction_band_eV": 0.13, "kind": "shallow donor"}, {"charges": "+1/0", "above_valence_band_eV": 2.56, "below_conduction_band_eV": 0.03, "kind": "shallow donor"}], "formation_energy_with_fermi_level_at_valence_band_top_eV": {"+2": -1.66, "+1": 0.81, "0": 3.37}, "formation_energy_with_fermi_level_in_mid_gap_eV": 0.94, "growth_for_these_energies": {"favours_the_defect": "most", "chemical_potentials_from_elements_at_0_K_eV": {"Be": -0.82}, "in_equilibrium_with": ["the phases into which the crystal would decompose, in its place", "elemental Cd", "solid BeS from the Materials Project", "solid CdS from the Materials Project"]}, "opposite_growth": {"chemical_potentials_from_elements_at_0_K_eV": {"Be": -2.44}, "in_equilibrium_with": ["the phases into which the crystal would decompose, in its place", "elemental S", "solid BeS from the Materials Project"], "adds_to_formation_energy_eV": 1.62}}, "ground_state": {"method": "r²SCAN", "program": "our DFT code", "energy_above_hull_meV_per_atom": 25, "magnetic_order": "none"}, "notes_on_the_results": {"notes": ["Aligned by the mean electrostatic potential, HSE06's valence-band top lies 0.39 eV below r²SCAN's, and its conduction-band bottom 0.17 eV above r²SCAN's, whose gap is 2.04 eV with the supercell's settings. Unless it is said below, a deep level stays put while those edges move, so its depth changes by that edge's shift.", "The level (+2/+1) is shallow: no deeper state of its electron was found by a search that began in PBEsol, and a hydrogen-like model with a calculated band mass of 0.2 free-electron masses binds it by roughly 0.13 eV. The level (+1/0) is shallow: no deeper state of its electron was found by a search that began in PBEsol, and a hydrogen-like model with a calculated band mass of 0.2 free-electron masses binds it by roughly 0.033 eV.", "At a charge of +2, it has 4 S at 2.18 Å.", "At a charge of 0 it or the atoms near it can rearrange, but the best such structure that was found misses being stable by 0.40 eV where it comes nearest: it has 2 S at 2.06 Å and 1 Cd at 2.46 Å, and one Cd atom has moved 1.3 Å towards it.", "These energies put the crystal 25 meV per atom above its competing phases of other formulas, which is within the functional's error, so it is taken as level with them, which narrows the chemical potentials' range or fixes them. From its element at 0 K, whatever else that would form, it costs 0.82 eV less.", "No run was made at a negative charge, since the search stops where PBEsol shows no level of the defect's own for more electrons, so such a state isn't ruled out.", "With the Fermi level less than 0.83 eV above the valence-band top its energy is below zero, so it would form until it had pushed the Fermi level back."], "on_the_method": {"known_error": "This sort of defect wasn't checked systematically, but donors' levels deeper than 0.1 eV were 0.4 eV from measured ones on average, and anion vacancies' 0.6 eV; formation energies were 0.5 eV off for Schottky and Frenkel pairs, nearly all in halides, and a like calculation of neutral oxygen vacancies was 0.8 eV off."}}, "run_times": {"this_property": ["Our DFT code, r²SCAN single point (10 atoms, 45 k-points): 7 s on 4 vCPUs (Intel Xeon 6975P-C).", "Our DFT code, HSE06 single point (10 atoms, 45 k-points): 35 s on 16 vCPUs (AMD EPYC).", "Our DFT code, r²SCAN single point with band energies (10 atoms, 5×5×5 k-mesh, bands at 4 k-points): 13 s on 4 vCPUs (AMD EPYC).", "Our DFT code, r²SCAN DFPT Γ-point phonons, permittivity and Born charges with their ground state (10 atoms, 81 k-points, further k-points of its own for the field's response): 49 s on 16 vCPUs (AMD EPYC).", "pydefect, finite-size charge corrections, 6 runs: 2 to 3 s each on 4 vCPUs, summing to 15 s.", "Its runs, timed or not, include those on the perfect crystal, and any on an element, but not those behind its hull of competing phases."]}}